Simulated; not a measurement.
{"formula": "La2AuTe", "space_group": "Cmcm", "property": "plasma frequency and Fermi velocity", "method": {"name": "r²SCAN+rVV10", "program": "The DFT code and BoltzTraP2 26.3.1", "known_error": "In our tests on 28 metals, its plasma frequencies missed the measured ones by 13% in the median and were mostly too high, most of all in the magnets Fe and FeSn, at 1.7 and 2.6 times the measured."}, "notes": ["BoltzTraP2 interpolated the bands from 1023 irreducible k-points. The sums over the Fermi surface are at 300 K, without spin–orbit coupling. The plasma frequency is Drude's, unscreened. All electrons are taken to have one mean free path λ, which isn't calculated. Correlations that make electrons heavier are left out."], "structure": {"cell": {"a": 4.242, "b": 24.281, "c": 4.766}, "sites": [["La", "4c", 0, 0.0587, 0.25], ["La", "4c", 0, 0.3254, 0.25], ["Au", "4c", 0, 0.4576, 0.25], ["Te", "4c", 0, 0.1913, 0.25]], "relaxed_in": "r²SCAN+rVV10", "starting_structure": "a calculated one from the Alexandria database"}, "values": {"plasma_frequency_eV": 2.67, "rms_fermi_velocity_1e5_m_per_s": 3.32, "resistivity_times_mean_free_path_1e-16_ohm_m2": 24.3, "lowest_plasma_frequency_eV": 2.02, "highest_plasma_frequency_eV": 2.97, "resistivity_times_mean_free_path_along_best_axis_1e-16_ohm_m2": 20.1, "resistivity_times_mean_free_path_along_worst_axis_1e-16_ohm_m2": 39.0}, "ground_state": {"method": "r²SCAN+rVV10", "program": "dft", "energy_above_hull_meV_per_atom": 61, "magnetic_order": "none"}, "notes_on_the_results": {"notes": ["The plasma frequency is 2.97 eV along a, 2.90 along c and 2.02 along b, with a root mean square of 2.67. On their own k-mesh, these sums have 0.76 states per eV and atom at the Fermi level.", "The resistivity times λ is 20.1 × 10⁻¹⁶ Ω m² along a, 20.9 along c and 39.0 along b, with a harmonic mean of 24.3."]}, "run_times": {"this_property": ["r²SCAN+rVV10 single point with band energies, 7 runs (8 atoms, 216 k-points): from 8 s (bands at 162 k-points) to 28 s (bands at 1,023 k-points) on 16 vCPUs, summing to 1.9 min.", "BoltzTraP2, band interpolation and Boltzmann transport, 4 runs (8 atoms): from 3 s (6 bands, 79 irreducible k-points) to 7 s (7 bands, 1,023 irreducible k-points) on 4 vCPUs (AMD EPYC), summing to 17 s.", "Together these used 31 vCPU-minutes."]}}